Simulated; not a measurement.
{"formula": "CuMnTeO6", "space_group": "Pc", "property": "orbital make-up of the electronic states", "method": {"name": "r²SCAN+U (U = 3 eV on Cu and 1.7 eV on Mn), with Löwdin's projections of the states", "program": "our DFT code", "known_error": "In our tests on eleven compounds of Cr to Ni, VASP's U, which acts on other orbitals than our DFT code's, gave the d states 1 to 9 points more of the valence edge, in one made the lowest empty state another band's, and moved the d states' centre up by up to 0.4 eV and the anion's p down by up to 0.6 in the five where those were compared, while another choice of orbitals often changes a share by 10 to 60% of itself."}, "notes": ["Our DFT code projects the states on free atoms' orbitals, made orthogonal by Löwdin's method, and our own script averages over energy, so counts and shares are approximate.", "A shell's centre is the mean energy of the middle 80% of its filled states, over all its element's atoms, and its marks are the means around their 10% and 90% points. Its count includes its share of the bonds, so a formally empty shell has one too.", "What a shell has below the lowest energy that is counted, as in the 2s bands of N, O and F, is left out, so its count can be short.", "Energies are from the valence-band top, and states are counted down to −12 eV, or −17 for Te 5s. A shell may have gaps between its marks, so its centre is a mean and needn't be a level. Weight in a distant band can pull a mark far out, and the centre too.", "The U lowers the filled states of the shell that it acts on and raises the empty ones, so these figures depend on its size.", "The shares of the highest filled and the lowest empty state are means over any states that are degenerate with them. Those within 0.3 eV can differ, since a flatter band nearby can outweigh that state.", "The rest of the states lies in shells that aren't named, such as most elements' outer s, or in no orbital, as between the atoms. Most metals' empty p shells aren't projected on, so their neighbours' counts and shares take in part of that weight.", "These states are calculated without spin–orbit coupling, which would split Te 5p.", "The remaining notes are on the crystal's structure and ground state.", "In our tests on ten oxides and oxychlorides of divalent Cu, the gap in r²SCAN with a U missed measured ones by 0.4 eV on average, and was from 1.0 too narrow to 0.4 too wide.", "r²SCAN+U can choose the wrong magnetic order, or give one to a crystal that really has none.", "Where Cu is beyond divalent, the gap and the moments can be false: r²SCAN with a U gave both to LaCuO₃, whose films are paramagnetic metals (Wang et al., arXiv:2504.07369, 2025).", "With a U, an order of the d orbitals can distort a crystal far more than it really does."], "caution": "The crystal's structure or ground state is in some doubt; see the notes after the results.", "structure": {"cell": {"a": 4.562, "b": 4.561, "c": 9.962, "beta": 115.95}, "sites": [["Cu", "2a", 0, 0.2492, 0], ["Mn", "2a", 0.3324, 0.26, 0.3313], ["Te", "2a", 0.6669, 0.2393, 0.6671], ["O", "2a", 0.0242, 0.4372, 0.8281], ["O", "2a", 0.3117, 0.0634, 0.4968], ["O", "2a", 0.3761, 0.4647, 0.1766], ["O", "2a", 0.6184, 0.0313, 0.8235], ["O", "2a", 0.6835, 0.4366, 0.4981], ["O", "2a", 0.9733, 0.0635, 0.1703]], "relaxed_in": "r²SCAN+U (U = 3 eV on Cu and 1.7 eV on Mn)", "starting_structure": "a calculated one from the Alexandria database"}, "values": {"filled_shells": {"Cu 3d": {"electrons_per_atom": 9.1, "centre_eV": -3.9, "lower_mark_eV": -6.1, "upper_mark_eV": -1.4}, "Mn 3d": {"electrons_per_atom": 4.8, "centre_eV": -4.75, "lower_mark_eV": -6.9, "upper_mark_eV": -2.1}, "Te 5s": {"electrons_per_atom": 0.7, "centre_eV": -10.74, "lower_mark_eV": -11.0, "upper_mark_eV": -7.7}, "Te 5p": {"electrons_per_atom": 1.2, "centre_eV": -6.57, "lower_mark_eV": -7.7, "upper_mark_eV": -3.5}, "O 2p": {"electrons_per_atom": 5.0, "centre_eV": -3.68, "lower_mark_eV": -7.1, "upper_mark_eV": -1.3}}, "shares_within_0.3_eV_of_the_valence_band_top_percent": {"O 2p": 49, "Cu 3d": 39, "Mn 3d": 6, "Te 5p": 1, "the rest": 5}, "shares_within_0.3_eV_of_the_conduction_band_bottom_percent": {"Mn 3d": 41, "O 2p": 32, "Cu 3d": 11, "Te 5s": 5, "Te 5p": 1, "the rest": 10}, "shares_of_the_highest_filled_state_percent": {"O 2p": 54, "Cu 3d": 41, "Mn 3d": 2, "the rest": 3}, "shares_of_the_lowest_empty_state_percent": {"Mn 3d": 41, "O 2p": 34, "Cu 3d": 7, "Te 5s": 7, "Te 5p": 1, "the rest": 10}, "other_spins_edge_below_the_valence_band_top_eV": 0.56, "other_spins_edge_above_the_conduction_band_bottom_eV": 1.06, "top_and_bottom_have_opposite_spins": false}, "ground_state": {"method": "r²SCAN+U", "program": "our DFT code", "energy_above_hull_meV_per_atom": 11, "magnetic_order": "ferrimagnetic"}, "notes_on_the_results": {"notes": ["The remaining notes are on the crystal's structure and ground state.", "The crystal's relaxation began in space group P4_2nm with 18 atoms in the primitive cell, and didn't keep that symmetry.", "The electrons with a U may settle in several states, and this is the lowest that a search found in this cell."]}, "run_times": {"this_property": ["Our DFT code, r²SCAN+U single point with density of states (36 atoms, 112 k-points, 504-point k-mesh for the density of states, spin-polarised): 11 min on 16 vCPUs (AMD EPYC)."]}}